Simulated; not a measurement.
{"formula": "Zr6AlTe2", "space_group": "P-62m", "property": "shifts of the vibrations at Γ with pressure", "method": {"name": "harmonic modes at Γ, from force constants by perturbation theory in r²SCAN, in cells with 2% less and more volume, with the shape and atoms relaxed", "program": "The DFT code, with our own scripts for the modes and their slopes", "known_error": "In our only test on a metal, Sb, the slope was nearly twice the measured one, while in 14 insulators without moments, half of 62 measured slopes, all under 10 cm⁻¹ per GPa, were met within 0.4."}, "notes": ["A Grüneisen parameter is −d ln ν/d ln V, and a slope is that times the frequency over the bulk modulus, both at zero pressure and 0 K.", "In our tests, two codes' Grüneisen parameters differed by up to 0.15 for lines above 170 cm⁻¹, and mostly by up to 0.4 for those from 90 to 150, and none under 90 was compared. For a line near 90 cm⁻¹ that pressure softens fast, they were −5.9 and −4.4.", "In our tests on 20 non-magnetic metals in r²SCAN, 1.5 times the k-points along each axis changed the highest line's Grüneisen parameter by 3% or less in 18, and by 10 and 14% in the other two.", "The k-points can move a metal's low modes far: in our tests a denser mesh raised one by half in one metal, and made a large imaginary one real in another.", "The values leave out spin–orbit coupling."], "caution": "Some of these results are doubtful; see the notes after them.", "structure": {"cell": {"a": 7.597, "c": 3.984}, "sites": [["Zr", "3f", 0.4066, 0, 0], ["Zr", "3g", 0.7559, 0, 0.5], ["Al", "1a", 0, 0, 0], ["Te", "2d", "1/3", "2/3", 0.5]], "relaxed_in": "r²SCAN", "starting_structure": "a calculated one from the Alexandria database"}, "values": {"highest_mode_slope_cm-1_per_GPa": 4.0, "highest_mode_gruneisen_parameter": 1.07, "least_gruneisen_parameter_of_modes_from_50_cm-1": 1.01, "modes": [{"frequency_cm-1": 66, "symmetry": "E′", "allowed_in": "Raman and infrared", "gruneisen_parameter": 1.5, "slope_cm-1_per_GPa": 0.9, "kinetic_energy_and_motion": "Zr 59%, Te 38%"}, {"frequency_cm-1": 104, "symmetry": "E′", "allowed_in": "Raman and infrared", "gruneisen_parameter": 3.0, "slope_cm-1_per_GPa": 2.8, "kinetic_energy_and_motion": "Zr 86%; stretches Zr–Te"}, {"frequency_cm-1": 109, "symmetry": "A2″", "allowed_in": "infrared", "gruneisen_parameter": 1.4, "slope_cm-1_per_GPa": 1.4, "kinetic_energy_and_motion": "Zr 58%, Te 37%"}, {"frequency_cm-1": 115, "symmetry": "A2′", "allowed_in": "neither Raman nor infrared", "gruneisen_parameter": 3.2, "slope_cm-1_per_GPa": 3.3, "kinetic_energy_and_motion": "Zr 100%; stretches Zr–Te"}, {"frequency_cm-1": 115, "symmetry": "A1″", "allowed_in": "neither Raman nor infrared", "gruneisen_parameter": 1.9, "slope_cm-1_per_GPa": 2.0, "kinetic_energy_and_motion": "Te 100%; stretches Zr–Te"}, {"frequency_cm-1": 124, "symmetry": "E′", "allowed_in": "Raman and infrared", "gruneisen_parameter": 2.1, "slope_cm-1_per_GPa": 2.4, "kinetic_energy_and_motion": "Zr 73%, Te 24%"}, {"frequency_cm-1": 133, "symmetry": "A1′", "allowed_in": "Raman", "gruneisen_parameter": 1.8, "slope_cm-1_per_GPa": 2.1, "kinetic_energy_and_motion": "Zr 100%"}, {"frequency_cm-1": 134, "symmetry": "E″", "allowed_in": "Raman", "gruneisen_parameter": 2.6, "slope_cm-1_per_GPa": 3.0, "kinetic_energy_and_motion": "Zr 100%; stretches Zr–Te"}, {"frequency_cm-1": 160, "symmetry": "A2″", "allowed_in": "infrared", "gruneisen_parameter": 2.7, "slope_cm-1_per_GPa": 3.8, "kinetic_energy_and_motion": "Zr 68%, Te 32%; stretches Zr–Te"}, {"frequency_cm-1": 164, "symmetry": "A2′", "allowed_in": "neither Raman nor infrared", "gruneisen_parameter": 1.5, "slope_cm-1_per_GPa": 2.2, "kinetic_energy_and_motion": "Zr 100%"}, {"frequency_cm-1": 173, "symmetry": "E″", "allowed_in": "Raman", "gruneisen_parameter": 1.01, "slope_cm-1_per_GPa": 1.6, "kinetic_energy_and_motion": "Zr 100%"}, {"frequency_cm-1": 185, "symmetry": "E′", "allowed_in": "Raman and infrared", "gruneisen_parameter": 1.77, "slope_cm-1_per_GPa": 2.9, "kinetic_energy_and_motion": "Te 47%, Zr 43%; stretches Zr–Te"}, {"frequency_cm-1": 202, "symmetry": "E′", "allowed_in": "Raman and infrared", "gruneisen_parameter": 1.73, "slope_cm-1_per_GPa": 3.1, "kinetic_energy_and_motion": "Te 51%, Zr 49%; stretches Zr–Te"}, {"frequency_cm-1": 210, "symmetry": "A1′", "allowed_in": "Raman", "gruneisen_parameter": 1.37, "slope_cm-1_per_GPa": 2.5, "kinetic_energy_and_motion": "Zr 100%"}, {"frequency_cm-1": 312, "symmetry": "E′", "allowed_in": "Raman and infrared", "gruneisen_parameter": 1.21, "slope_cm-1_per_GPa": 3.4, "kinetic_energy_and_motion": "Al 76%, Zr 24%"}, {"frequency_cm-1": 420, "symmetry": "A2″", "allowed_in": "infrared", "gruneisen_parameter": 1.07, "slope_cm-1_per_GPa": 4.0, "kinetic_energy_and_motion": "Al 92%"}], "bulk_modulus_GPa": 113, "percent_change_of_axes_for_1_percent_of_volume": {"a": 0.29, "c": 0.42}}, "ground_state": {"method": "r²SCAN", "program": "dft", "energy_above_hull_meV_per_atom": 5, "magnetic_order": "none"}, "notes_on_the_results": {"notes": ["If it's really a metal, free electrons largely hide the infrared lines.", "A separate calculation of its harmonic spectrum, by frozen waves, found no imaginary mode at its own wavevectors."]}, "run_times": {"this_property": ["r²SCAN relaxation in a fixed cell, 5 runs (9 atoms, 637 k-points): from 6 s (1 step) to 17 s (4 steps) on 16 vCPUs (AMD EPYC), summing to 53 s.", "r²SCAN DFPT Γ-point phonons with their ground state, 3 runs (9 atoms, 637 k-points): 7.0 to 8.6 min each on 16 vCPUs (AMD EPYC), summing to 24 min.", "Together these used 6.5 vCPU-hours."]}}